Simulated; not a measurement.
{"formula": "Y3InAl3", "space_group": "C2/m", "property": "magnetic ground state among collinear orders", "method": {"name": "r²SCAN", "program": "dft", "known_error": "On metals with no moment on V to Ni or in an f shell in our tests, it told rightly whether a magnet has a net moment or is an antiferromagnet in 4 of 7, gave moments to 7 of 18 that have no magnetic order, and made weak magnets' moments several times too large. Its competing phases and elements may have used any of our builds. Put on one zero, their energies agreed within 0.13 meV per atom in nine of ten, but about one magnetic run in fifty ended in another state."}, "notes": ["The moments are spins alone, and a site's is that within a sphere whose radius is about 0.4 of its atom's shortest bond.", "A label such as Y1 counts that element's sites, in the structure's order.", "The polarisation is averaged over about 0.1 eV."], "caution": "Some of these results are doubtful; see the notes after them.", "values": {"magnetic_order": "ferromagnetic", "kind_of_order_is_decided_in_this_method": false, "net_moment_μB_per_formula_unit": 1.11, "magnetisation_T": 0.076, "site_moments_μB": {"Y1": 0.13, "Y2": 0.11, "Y3": 0.16}, "spin_polarisation_at_fermi_level_percent": 11, "list_of_orders": [{"order": "parallel spins", "energy_meV_per_magnetic_atom": 0}, {"order": "spins opposed in all of the Y3–Y3 pairs at 8.31 Å", "energy_meV_per_magnetic_atom": 2.3}, {"order": "no moments", "energy_meV_per_magnetic_atom": 10.4}]}, "structure": {"cell": {"a": 11.134, "b": 4.495, "c": 14.522, "beta": 109.45}, "sites": [["Y", "4i", 0.0232, 0, 0.3757], ["Y", "4i", 0.106, 0, 0.9251], ["Y", "4i", 0.2355, 0, 0.2198], ["In", "4i", 0.2625, 0, 0.6107], ["Al", "4i", 0.3773, 0, 0.454], ["Al", "4i", 0.3941, 0, 0.9255], ["Al", "4i", 0.4777, 0, 0.7753]], "relaxed_in": "r²SCAN", "starting_structure": "a calculated one from the Alexandria database"}, "ground_state": {"method": "r²SCAN", "program": "dft", "energy_above_hull_meV_per_atom": 79}, "notes_on_the_results": {"notes": ["By their coarse meshes of k-points, the list's energies can be several meV off.", "The magnetic order is undecided, since the lowest states are too close to rank with confidence. One of them has opposed spins and no net moment, and the values are for another. DFT often gives a metal weak moments that the real one lacks, so this one's may not be real.", "No state is clearly lower than this one, of those found from 13 collinear starts. The list's distances and energies, per Y, are from rougher runs with fewer k-points, on the structure relaxed from parallel spins. With the full k-points, and relaxed only where that promised a gain, the best other state lies 2.2 meV per Y higher. One rougher run, whose opposed spins are slight within the atomic spheres, ended 1.6 meV per Y below parallel spins, and isn't counted among the other states."]}}